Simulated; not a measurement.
{"series": "W(OH)*, on the clean faces of conductors", "what_changes": "the face", "about": "These values are gathered from the members' own records, and the series may have further members that aren't given here. A pair of members is compared in the methods that have both. The methods disagree on it if two put it in opposite orders, each by more than any stated margin, and it's otherwise too close to tell if one is within that margin. Signs are counted likewise. A percentage is null where the mean size is within the margin. Agreement between methods doesn't show that they're right.", "quantities": [{"quantity": "the energy of W(solid) + H2O(g) → W(OH)* + 0.5 H2(g), in eV", "methods_and_checks": ["Plane-wave PAW DFT. rev-vdW-DF2 made the structures and vibrations, from starts that learned potentials proposed, and r²SCAN+rVV10, optB88-vdW and RPBE are single points on those structures. optB88-vdW is close kin to rev-vdW-DF2, so their agreement shows little, and RPBE has no dispersion, so it binds large fragments too weakly. A star marks what is adsorbed. Each fragment is alone in its cell on a clean face, where a film that grows is crowded and rough. Energies are electronic, with no zero-point energy unless they say so. Against 9 binding energies of H, O and small molecules on Ru, Rh and Ir, derived from measurements, the mean absolute error was 0.33 eV (29% of the mean size) in rev-vdW-DF2, 0.49 (43%) in r²SCAN+rVV10, 0.33 (29%) in optB88-vdW and 0.29 (25%) in RPBE. In rev-vdW-DF2, all of them were too strong. RPBE's error is mostly that of NH₃ and two alkanes, which it binds too weakly or not at all. In rev-vdW-DF2, 7 differences between them of over 0.2 eV (0.61 on average) were 25% off, and 100% had the right sign. So rev-vdW-DF2 missed our pass mark (0.2 eV and 25%, with differences under 50% off and 85% right in sign). Trends between faces are barely tested. No measured case had a halogen, a precursor or a large ligand, or was on Mo or a compound. In all 26 whole reactions that were checked against tabulated enthalpies (of metal halides, carbonyls and RuO₄), all four methods put the way from the gaseous precursor to the film too far uphill, by a mean 1.6 to 1.9 eV a molecule (47% to 57% of the mean size). Their spread doesn't show this error, and how it's shared among the steps is unknown."], "members": [{"member": "W(110)", "rev-vdW-DF2": -0.14, "r²SCAN+rVV10": -0.23, "optB88-vdW": -0.27, "RPBE": -0.06}, {"member": "tetragonal WSi₂(112)", "rev-vdW-DF2": -0.53, "r²SCAN+rVV10": -0.63, "optB88-vdW": -0.59, "RPBE": -0.48}], "agreement": {"margin": 0.05, "all methods but RPBE": {"on_each_member's_sign": {"agree": 2, "disagree": 0}, "on_each_pair's_order": {"agree": 1, "disagree": 0}}, "all methods": {"on_each_member's_sign": {"agree": 2, "disagree": 0}, "on_each_pair's_order": {"agree": 1, "disagree": 0}}, "r²SCAN+rVV10 against rev-vdW-DF2": {"on_each_member's_sign": {"agree": 2, "disagree": 0}, "on_each_pair's_order": {"agree": 1, "disagree": 0}, "mean_difference": -0.095, "mean_absolute_difference_as_percent_of_the_mean_size": 28.4, "mean_absolute_difference_in_changes_between_members_as_percent_of_their_mean_size": 2.6}, "optB88-vdW against rev-vdW-DF2": {"on_each_member's_sign": {"agree": 2, "disagree": 0}, "on_each_pair's_order": {"agree": 1, "disagree": 0}, "mean_difference": -0.095, "mean_absolute_difference_as_percent_of_the_mean_size": 28.4, "mean_absolute_difference_in_changes_between_members_as_percent_of_their_mean_size": 17.9}, "RPBE against rev-vdW-DF2": {"on_each_member's_sign": {"agree": 2, "disagree": 0}, "on_each_pair's_order": {"agree": 1, "disagree": 0}, "mean_difference": 0.065, "mean_absolute_difference_as_percent_of_the_mean_size": 19.4, "mean_absolute_difference_in_changes_between_members_as_percent_of_their_mean_size": 7.7}}}]}